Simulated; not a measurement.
{"series": "The ions of RhCl₂₋ₙBrₙ, in the gas", "what_changes": "the number of Cl ligands that Br replaces, n", "about": "These values are gathered from the members' own records, and the series may have further members that aren't given here. A pair of members is compared in the methods that have both. The methods disagree on it if two put it in opposite orders, each by more than any stated margin, and it's otherwise too close to tell if one is within that margin. Signs are counted likewise. A percentage is null where the mean size is within the margin. Agreement between methods doesn't show that they're right.", "quantities": [{"quantity": "the vertical ionisation energy, in eV", "methods_and_checks": ["Single points in PySCF, in a triple-zeta basis with diffuse functions (quadruple zeta for CCSD(T)), on ωB97X-D3(BJ) structures, with a shared spin–orbit shift and, unless the value is vertical, zero-point energy. A member may never have been made. The check that follows covers only the members that are marked as within it. On 24 measured vertical ionisation energies of transition metals' compounds (d⁰ and d¹⁰ halides and oxides, metallocenes and two carbonyls), ωB97M-V is off by a mean of 0.22 eV (2.3%), which passes the limit of 5% that was set beforehand, as do its trends."], "members": [{"member": "RhCl2", "ωB97M-V": 10.41, "PBE0-D3(BJ)": 10.0, "r²SCAN-D4": 9.66, "B2GP-PLYP-D3(BJ)": 9.89, "CCSD(T)": 10.14}, {"member": "RhClBr", "ωB97M-V": 10.15, "PBE0-D3(BJ)": 9.73, "r²SCAN-D4": 9.42, "B2GP-PLYP-D3(BJ)": 9.9, "CCSD(T)": 9.9}, {"member": "RhBr2", "ωB97M-V": 9.92, "PBE0-D3(BJ)": 9.52, "r²SCAN-D4": 9.23, "B2GP-PLYP-D3(BJ)": 9.64, "CCSD(T)": 9.71}], "agreement": {"margin": 0.05, "all methods": {"on_each_member's_sign": {"agree": 3, "disagree": 0}, "on_each_pair's_order": {"agree": 2, "disagree": 0, "too_close_to_tell": 1}}, "PBE0-D3(BJ) against ωB97M-V": {"on_each_member's_sign": {"agree": 3, "disagree": 0}, "on_each_pair's_order": {"agree": 3, "disagree": 0}, "mean_difference": -0.41, "mean_absolute_difference_as_percent_of_the_mean_size": 4.0, "mean_absolute_difference_in_changes_between_members_as_percent_of_their_mean_size": 4.1}, "r²SCAN-D4 against ωB97M-V": {"on_each_member's_sign": {"agree": 3, "disagree": 0}, "on_each_pair's_order": {"agree": 3, "disagree": 0}, "mean_difference": -0.723, "mean_absolute_difference_as_percent_of_the_mean_size": 7.1, "mean_absolute_difference_in_changes_between_members_as_percent_of_their_mean_size": 12.2}, "B2GP-PLYP-D3(BJ) against ωB97M-V": {"on_each_member's_sign": {"agree": 3, "disagree": 0}, "on_each_pair's_order": {"agree": 2, "disagree": 0, "too_close_to_tell": 1}, "mean_difference": -0.35, "mean_absolute_difference_as_percent_of_the_mean_size": 3.4, "mean_absolute_difference_in_changes_between_members_as_percent_of_their_mean_size": 55.1}, "CCSD(T) against ωB97M-V": {"on_each_member's_sign": {"agree": 3, "disagree": 0}, "on_each_pair's_order": {"agree": 3, "disagree": 0}, "mean_difference": -0.243, "mean_absolute_difference_as_percent_of_the_mean_size": 2.4, "mean_absolute_difference_in_changes_between_members_as_percent_of_their_mean_size": 12.2}}}, {"quantity": "the adiabatic ionisation energy, in eV", "methods_and_checks": ["Single points in PySCF, in a triple-zeta basis with diffuse functions (quadruple zeta for CCSD(T)), on ωB97X-D3(BJ) structures, with a shared spin–orbit shift and, unless the value is vertical, zero-point energy. A member may never have been made. Each ion has the lowest form that any start reached. Other isomers weren't searched for, and may lie lower. The check that follows covers only the members that are marked as within it. On 23 measured adiabatic ionisation energies of transition metals' compounds (small oxides, carbonyls, Cp compounds and three monofluorides), ωB97M-V is off by a mean of 0.22 eV (2.9%), which passes the limit of 5% that was set beforehand, as do its trends."], "members": [{"member": "RhCl2", "note": "The methods disagree on the spin of RhCl2⁺: the triplet is lower in ωB97M-V, by up to 0.05 eV. The relaxed RhCl2⁺ is taken as the quintet in every method.", "ωB97M-V": 10.34, "PBE0-D3(BJ)": 10.0, "r²SCAN-D4": 9.68, "B2GP-PLYP-D3(BJ)": 9.91, "CCSD(T)": 10.12}, {"member": "RhClBr", "note": "The methods disagree on the spin of RhClBr⁺: the quintet is lower in PBE0-D3(BJ) and r²SCAN-D4, by up to 0.18 eV. The relaxed RhClBr⁺ is taken as the triplet in every method. In r²SCAN-D4 the adiabatic ionisation energy is above the vertical one, by up to 0.20 eV in electronic energy, which a method's own lowest structures and states couldn't give. These are single points on ωB97X-D3(BJ)'s, so at least one of the two values is poor there. Its own record has more doubts.", "ωB97M-V": 9.96, "PBE0-D3(BJ)": 9.81, "r²SCAN-D4": 9.61, "B2GP-PLYP-D3(BJ)": 9.75, "CCSD(T)": 9.78}, {"member": "RhBr2", "note": "The methods disagree on the spin of RhBr2⁺: the singlet is lower in B2GP-PLYP-D3(BJ), by up to 0.17 eV. The relaxed RhBr2⁺ is taken as the triplet in every method. The methods disagree on the spin of RhBr2⁺: the quintet is lower in PBE0-D3(BJ) and r²SCAN-D4, by up to 0.16 eV. The relaxed RhBr2⁺ is taken as the triplet in every method. Its own record has more doubts.", "ωB97M-V": 9.69, "PBE0-D3(BJ)": 9.54, "r²SCAN-D4": 9.36, "B2GP-PLYP-D3(BJ)": 9.49, "CCSD(T)": 9.49}], "agreement": {"margin": 0.05, "all methods": {"on_each_member's_sign": {"agree": 3, "disagree": 0}, "on_each_pair's_order": {"agree": 3, "disagree": 0}}, "PBE0-D3(BJ) against ωB97M-V": {"on_each_member's_sign": {"agree": 3, "disagree": 0}, "on_each_pair's_order": {"agree": 3, "disagree": 0}, "mean_difference": -0.213, "mean_absolute_difference_as_percent_of_the_mean_size": 2.1, "mean_absolute_difference_in_changes_between_members_as_percent_of_their_mean_size": 29.2}, "r²SCAN-D4 against ωB97M-V": {"on_each_member's_sign": {"agree": 3, "disagree": 0}, "on_each_pair's_order": {"agree": 3, "disagree": 0}, "mean_difference": -0.447, "mean_absolute_difference_as_percent_of_the_mean_size": 4.5, "mean_absolute_difference_in_changes_between_members_as_percent_of_their_mean_size": 50.8}, "B2GP-PLYP-D3(BJ) against ωB97M-V": {"on_each_member's_sign": {"agree": 3, "disagree": 0}, "on_each_pair's_order": {"agree": 3, "disagree": 0}, "mean_difference": -0.28, "mean_absolute_difference_as_percent_of_the_mean_size": 2.8, "mean_absolute_difference_in_changes_between_members_as_percent_of_their_mean_size": 35.4}, "CCSD(T) against ωB97M-V": {"on_each_member's_sign": {"agree": 3, "disagree": 0}, "on_each_pair's_order": {"agree": 3, "disagree": 0}, "mean_difference": -0.2, "mean_absolute_difference_as_percent_of_the_mean_size": 2.0, "mean_absolute_difference_in_changes_between_members_as_percent_of_their_mean_size": 6.2}}}, {"quantity": "the adiabatic electron affinity, in eV", "methods_and_checks": ["Single points in PySCF, in a triple-zeta basis with diffuse functions (quadruple zeta for CCSD(T)), on ωB97X-D3(BJ) structures, with a shared spin–orbit shift and, unless the value is vertical, zero-point energy. A member may never have been made. Each ion has the lowest form that any start reached. Other isomers weren't searched for, and may lie lower. The check that follows covers only the members that are marked as within it. On 36 measured adiabatic electron affinities of transition metals' compounds (mostly oxides and carbonyls, with only two halides), ωB97M-V is off by a mean of 0.20 eV (9.8%), which passes the limit of 12% that was set beforehand, as do its trends."], "members": [{"member": "RhCl2", "ωB97M-V": 3.38, "PBE0-D3(BJ)": 3.18, "r²SCAN-D4": 3.18, "B2GP-PLYP-D3(BJ)": 3.46, "CCSD(T)": 3.38}, {"member": "RhClBr", "ωB97M-V": 3.47, "PBE0-D3(BJ)": 3.24, "r²SCAN-D4": 3.23, "B2GP-PLYP-D3(BJ)": 3.53, "CCSD(T)": 3.47}, {"member": "RhBr2", "ωB97M-V": 3.55, "PBE0-D3(BJ)": 3.3, "r²SCAN-D4": 3.27, "B2GP-PLYP-D3(BJ)": 3.59, "CCSD(T)": 3.54}], "agreement": {"margin": 0.05, "all methods": {"on_each_member's_sign": {"agree": 3, "disagree": 0}, "on_each_pair's_order": {"agree": 1, "disagree": 0, "too_close_to_tell": 2}}, "PBE0-D3(BJ) against ωB97M-V": {"on_each_member's_sign": {"agree": 3, "disagree": 0}, "on_each_pair's_order": {"agree": 3, "disagree": 0}, "mean_difference": -0.227, "mean_absolute_difference_as_percent_of_the_mean_size": 6.5, "mean_absolute_difference_in_changes_between_members_as_percent_of_their_mean_size": 29.4}, "r²SCAN-D4 against ωB97M-V": {"on_each_member's_sign": {"agree": 3, "disagree": 0}, "on_each_pair's_order": {"agree": 1, "disagree": 0, "too_close_to_tell": 2}, "mean_difference": -0.24, "mean_absolute_difference_as_percent_of_the_mean_size": 6.9, "mean_absolute_difference_in_changes_between_members_as_percent_of_their_mean_size": 47.1}, "B2GP-PLYP-D3(BJ) against ωB97M-V": {"on_each_member's_sign": {"agree": 3, "disagree": 0}, "on_each_pair's_order": {"agree": 3, "disagree": 0}, "mean_difference": 0.06, "mean_absolute_difference_as_percent_of_the_mean_size": 1.7, "mean_absolute_difference_in_changes_between_members_as_percent_of_their_mean_size": 23.5}, "CCSD(T) against ωB97M-V": {"on_each_member's_sign": {"agree": 3, "disagree": 0}, "on_each_pair's_order": {"agree": 3, "disagree": 0}, "mean_difference": -0.00333, "mean_absolute_difference_as_percent_of_the_mean_size": 0.1, "mean_absolute_difference_in_changes_between_members_as_percent_of_their_mean_size": 5.9}}}, {"quantity": "the peak of the total cross section for ionisation by electrons, in Å²", "methods_and_checks": ["The binary-encounter-Bethe (BEB) model, on PySCF's Hartree–Fock orbitals with its threshold moved to DFT's ionisation energy, or on G₀W₀'s levels from ωB97X-D3(BJ). Both have core potentials beyond Ne. On 1 measured peak cross section of a transition metal's compound, BEB on Hartree–Fock's levels is off by 0.30 Å² (2.0%), but that is too few to judge."], "members": [{"member": "RhCl2", "BEB on Hartree–Fock's levels": 11.0, "BEB on G₀W₀'s levels": 12.5}, {"member": "RhClBr", "BEB on Hartree–Fock's levels": 11.8, "BEB on G₀W₀'s levels": 13.2}, {"member": "RhBr2", "BEB on Hartree–Fock's levels": 12.7, "BEB on G₀W₀'s levels": 14.2}], "agreement": {"BEB on G₀W₀'s levels against BEB on Hartree–Fock's levels": {"on_each_member's_sign": {"agree": 3, "disagree": 0}, "on_each_pair's_order": {"agree": 3, "disagree": 0}, "mean_difference": 1.47, "mean_absolute_difference_as_percent_of_the_mean_size": 12.4, "mean_absolute_difference_in_changes_between_members_as_percent_of_their_mean_size": 5.9}}}, {"quantity": "the mean static electronic polarisability, in Å³", "methods_and_checks": ["ωB97M-V without its VV10 term, in PySCF, with all electrons in x2c-TZVPPall and diffuse functions. The polarisability is the electronic part alone, from the dipole in small static fields. The check that follows covers only the members that are marked as within it. On 16 measured polarisabilities (of hydrides, halides, three metallocenes and OsO4), ωB97M-V is off by a mean of 0.31 Å³ (3.6%), which passes the limit of 6% that was set beforehand, as do its trends."], "members": [{"member": "RhCl2", "ωB97M-V": 9.97}, {"member": "RhClBr", "ωB97M-V": 11.5}, {"member": "RhBr2", "ωB97M-V": 13.1}]}]}